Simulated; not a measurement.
{"formula": "Ti2PdIn", "space_group": "P4/mmm", "property": "electric field gradients and quadrupole couplings", "method": {"name": "r²SCAN", "program": "our DFT code", "known_error": "In our tests on 74 crystals, none a known magnet or with a U, 83 quadrupole couplings lay typically 10% from the measured ones, but small ones can be far off, and in four salts with nearly degenerate d orbitals Fe's Mössbauer splittings were mostly 1.6 to 3 times too large."}, "notes": ["The gradients are for atoms at rest. Vzz is the tensor's principal value of largest size. A coupling is the size of eQVzz/h, for the isotope's tabulated quadrupole moment Q (Stone, IAEA, INDC(NDS)-0833, 2021).", "Spin–orbit coupling is left out, which can move the gradients at and beside In. In our tests it moved some heavy elements' by next to nothing, and Bi's in Bi₂Se₃ by over half.", "The gradient at Pd is what is left of large parts that cancel. In our repeats of gradients over 0.3 × 10²¹ V/m² that passed our other checks, our DFT code's and VASP's sizes differed by over a quarter at 3 of 36 sites of Pd and 12 of 55 of Pt.", "The gradients are those of the magnetic state, whose order, uneven filling of the orbitals or slight distortion can give a site a gradient or an asymmetry that the structure's symmetry forbids. Where it makes a site's atoms differ, the largest is given. An NQR line leaves out the hyperfine field of that order, which would split it.", "The remaining notes are on the crystal's structure and ground state.", "r²SCAN can give a metal moments that are too large, or that the real one lacks, and can choose the wrong order."], "caution": "Some of these results are doubtful; see the notes after them.", "values": {"sites": {"Ti": {"Vzz_1e21_V_per_m2": 1.57, "asymmetry": 0.62, "isotope": "49Ti", "quadrupole_coupling_size_MHz": 9.35, "highest_NQR_line_MHz": 1.92}, "Pd": {"Vzz_1e21_V_per_m2": -6.11, "asymmetry": 0.0, "isotope": "105Pd", "quadrupole_coupling_size_MHz": 97.4, "highest_NQR_line_MHz": 29.2}, "In": {"Vzz_1e21_V_per_m2": -9.29, "asymmetry": 0.0, "Vzz_axis": "along c", "isotope": "115In", "quadrupole_coupling_size_MHz": 173, "highest_NQR_line_MHz": 28.9}}}, "structure": {"cell": {"a": 4.038, "c": 4.229}, "sites": [["Ti", "2e", 0, 0.5, 0.5], ["Pd", "1a", 0, 0, 0], ["In", "1c", 0.5, 0.5, 0]], "relaxed_in": "r²SCAN", "starting_structure": "a calculated one from the Alexandria database"}, "ground_state": {"method": "r²SCAN", "program": "our DFT code", "energy_above_hull_meV_per_atom": 11, "magnetic_order": "antiferromagnetic", "kind_of_order_is_decided_in_this_method": false}, "notes_on_the_results": {"notes": ["By Löwdin's projections, In's p orbital along the axis of Vzz holds 0.99 electrons, and the two across it 0.86 each on average. These counts move charge from anions to cations, so they compare only between sites with like neighbours, and to about 0.03 electron. In our tests an imbalance of under 0.2 electron followed the gradient poorly.", "At Ti and Pd, a coarser mesh of k-points may change the gradient by up to a quarter, or by 0.04 × 10²¹ V/m² where it is small.", "The remaining notes are on the crystal's structure and ground state.", "The magnetic order is undecided, since the lowest states are too close to rank with confidence."]}, "run_times": {"this_property": ["Our DFT code, r²SCAN single point with electric field gradients, 2 runs (8 atoms, spin-polarised): 19 s (1,280 k-points) and 30 s (2,800 k-points) on 16 vCPUs (AMD EPYC).", "Our DFT code, r²SCAN single point (8 atoms, 1,728 k-points, spin-polarised): 27 s on 16 vCPUs (AMD EPYC).", "Together these used 20 vCPU-minutes."]}}